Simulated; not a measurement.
{"formula": "MnV2O6", "space_group": "C2/m", "property": "lattice thermal conductivity", "of": {"temperature_K": 300}, "method": {"name": "the phonons' Boltzmann equation with three-phonon, four-phonon and isotope scattering but none by spins, and wave-like tunnelling between branches, on forces from r²SCAN+U", "program": "The DFT code, phono3py 4.13 and FourPhonon 1.3, with our own scripts for the force constants", "known_error": "In our test of r²SCAN near 300 K on 44 crystals that are bonded in three dimensions, it lay typically 13% above single crystals' measured values and 50% above polycrystals', and one in ten was off by a factor of 2. None of those was a metal or a magnet, or held hydrogen."}, "notes": ["The conductivity is a mean over directions, for the perfect lattice as it is at 0 K, whether or not that survives to this temperature.", "The force constants were fitted to the forces in 158 randomly displaced supercells, with Born charges found by perturbation theory with PBEsol+U, on the crystal as relaxed in that, with a U of 3.9 eV on Mn and 2.4 eV on V.", "The forces are those of the ferromagnetic state that was calculated, at 0 K. Heat that the spins carry is left out, and so is their scattering of phonons. That scattering would lower the lattice's part, above all where the spins are disordered. In our test at 300 K, MnF₂, MnO and MnTe, and NiO and Fe₂O₃ with a U, came out at 0.7 to 1.4 times their measured conductivities, but Cr₂O₃ at 3.4 times.", "The strongest bonds set the cubic forces' share, which says little of a loosely held atom.", "The carriers' medians are weighted by the heat that each mode carries, and that of the free path needn't be the product of the other two. These medians follow whichever modes still carry the heat, so more scattering can raise them.", "The carriers' speed along a direction is only its part that way, and the figures that name no direction are of the mean.", "Branches are counted from the lowest at each wavevector.", "The phonons' mesh has 1,050 wavevectors, and a listed mode's share of the heat is that of all its equivalent wavevectors together. The modes nearest Γ also stand for the longer waves that the mesh misses, so their shares, and those of the lowest frequencies, depend on the mesh.", "Tunnelling between branches is in the conductivity, and is left out of the shares of the heat and of the medians.", "The grains' walls are taken to scatter every phonon. The values by axis within one grain have the bulk crystal's tunnelling.", "An element's sites are numbered in the order in which the structure lists them.", "The heat capacity and the diffusivity too are the vibrations' alone.", "Wavevectors q are in the reciprocal axes of the conventional cell.", "The remaining notes are on the crystal's structure and ground state.", "In our tests on oxides of divalent Mn or Ni, the gap in r²SCAN with a U was mostly too narrow, by up to 1.8 eV.", "r²SCAN+U can choose the wrong magnetic order, or give one to a crystal that really has none."], "caution": "The crystal's structure or ground state is in some doubt; see the notes after the results.", "values": {"conductivity_W_per_m_K": 4.1, "conductivity_by_axis_W_per_m_K": {"a": 3.3, "b": 6.3, "c": 3.1}, "principal_conductivities_W_per_m_K": [2.5, 3.5, 6.3], "isotopically_pure_conductivity_W_per_m_K": 4.1, "conductivity_in_100_nm_grains_W_per_m_K": 3.6, "conductivity_by_axis_within_one_100_nm_grain_W_per_m_K": {"a": 2.7, "b": 5.7, "c": 2.7}, "frequency_below_which_heat_is_carried_in_100_nm_grains_cm-1": {"50%": 128, "90%": 576}, "percent_of_heat_by_the_lowest_three_branches_in_100_nm_grains": 51, "lattice_thermal_diffusivity_mm2_per_s": 1.5, "isochoric_heat_capacity_MJ_per_m3_K": 2.7, "heat_carriers": {"median_free_path_nm": 4.3, "median_speed_km_per_s": 3.1, "median_lifetime_ps": 1.6, "percent_of_heat_capacity_that_carries_half_the_heat": 4.6}, "heat_carriers_along_the_best_direction": {"median_speed_km_per_s": 2.8, "median_lifetime_ps": 1.2, "percent_of_heat_capacity_that_carries_half_the_heat": 3.5}, "heat_carriers_along_the_worst_direction": {"median_speed_km_per_s": 1.8, "median_lifetime_ps": 1.5, "percent_of_heat_capacity_that_carries_half_the_heat": 2.7}, "frequency_below_which_heat_is_carried_cm-1": {"50%": 109, "90%": 542}, "percent_of_heat_by_frequency_cm-1": {"0 to 100": 47, "100 to 200": 22, "200 to 300": 8, "300 to 400": 7, "400 to 500": 5, "500 to 600": 3, "600 to 700": 3, "over 700": 4}, "percent_of_heat_by_branch": {"1": 15, "2": 23, "3": 19, "4": 4, "5": 4, "6": 2, "7 to 27": 34}, "modes_that_carry_the_most_heat": [{"branch": 2, "at": "q = (1/5, 0, −1/7)", "equivalent_wavevectors": 2, "frequency_cm-1": 31, "speed_km_per_s": 3.5, "lifetime_ps": 55, "percent_of_heat": 2.9}, {"branch": 3, "at": "q = (0, 1/15, 0)", "equivalent_wavevectors": 2, "frequency_cm-1": 47, "speed_km_per_s": 6.9, "lifetime_ps": 11, "percent_of_heat": 1.8}, {"branch": 3, "at": "q = (1/5, 1/15, −1/7)", "equivalent_wavevectors": 4, "frequency_cm-1": 72, "speed_km_per_s": 6.1, "lifetime_ps": 6.2, "percent_of_heat": 1.6}, {"branch": 2, "at": "q = (0, 1/15, 0)", "equivalent_wavevectors": 2, "frequency_cm-1": 24, "speed_km_per_s": 3.8, "lifetime_ps": 29, "percent_of_heat": 1.4}, {"branch": 3, "at": "q = (0, 0, 1/7)", "equivalent_wavevectors": 2, "frequency_cm-1": 40, "speed_km_per_s": 6.0, "lifetime_ps": 9.2, "percent_of_heat": 1.4}, {"branch": 2, "at": "q = (1/5, 1/15, 0)", "equivalent_wavevectors": 4, "frequency_cm-1": 34, "speed_km_per_s": 3.3, "lifetime_ps": 16, "percent_of_heat": 1.2}, {"branch": 3, "at": "q = (0, 1/15, 1/7)", "equivalent_wavevectors": 4, "frequency_cm-1": 62, "speed_km_per_s": 6.3, "lifetime_ps": 4.3, "percent_of_heat": 1.2}, {"branch": 3, "at": "q = (1/5, 0, 0)", "equivalent_wavevectors": 2, "frequency_cm-1": 41, "speed_km_per_s": 5.2, "lifetime_ps": 9.8, "percent_of_heat": 1.1}], "heat_capacity_weighted_anharmonic_linewidth_percent_of_frequency": 3.4, "cubic_forces_at_classical_thermal_displacements_percent_of_harmonic": 15, "four_phonon_percent_of_heat_carrying_phonons_scattering": 10, "tunnelling_percent_of_conductivity": 12}, "structure": {"cell": {"a": 9.326, "b": 3.505, "c": 6.743, "beta": 112.81}, "sites": [["Mn", "2a", 0, 0, 0], ["V", "4i", 0.1894, 0, 0.6487], ["O", "4i", 0.0332, 0, 0.7129], ["O", "4i", 0.3061, 0, 0.4348], ["O", "4i", 0.344, 0, 0.8838]], "relaxed_in": "r²SCAN+U (U = 1.7 eV on Mn and 1 eV on V)", "starting_structure": "a measured one from the Crystallography Open Database"}, "ground_state": {"method": "r²SCAN+U", "program": "dft", "energy_above_hull_meV_per_atom": 0, "magnetic_order": "ferromagnetic", "kind_of_order_is_decided_in_this_method": false}, "notes_on_the_results": {"notes": ["The direction of the lowest principal value lies 30° from the normal to a and b.", "The conductivity would be 11% higher without four-phonon scattering, and 1% lower in the relaxation-time approximation.", "Our own correction for the longest sound waves, which phono3py's mesh samples poorly, gives 8% of the conductivity.", "Tunnelling isn't calculated again for the mean values without four-phonon scattering, with one isotope of each element and in grains, but is held at 0.51 W/(m K).", "By the fitted force constants, the lowest optical mode at Γ is 131 cm⁻¹, moving the atoms mostly along b, with 74% of its kinetic energy on Mn and 17% on V; and the lowest mode of the waves that double the cell, at q = (0, 0, 1/2), is 51 cm⁻¹, with 37% of its kinetic energy on V, 34% on Mn and 29% on O (14% on O1 and 14% on O3).", "A separate calculation of its harmonic spectrum, by frozen waves, found no imaginary mode at its own wavevectors.", "The remaining notes are on the crystal's structure and ground state.", "The magnetic order is undecided, since the lowest states are too close to rank with confidence.", "The gap depends on the order: in r²SCAN+U and on the same k-points, another state, with opposed spins and no net moment, has a gap that is 0.28 eV wider."]}, "run_times": {"this_property": ["Drawing of randomly displaced supercells: 1 s on 4 vCPUs (Intel Xeon).", "r²SCAN+U single point, 162 runs (spin-polarised): from 9 s (27 atoms, 20 k-points) to 54 s (45 atoms, 36 k-points) on 16 vCPUs (AMD EPYC), summing to 51 min.", "PBEsol+U single point, 2 runs (9 atoms, spin-polarised): 8 s (108 k-points) and 19 s (432 k-points) on 4 vCPUs (AMD EPYC).", "PBEsol+U relaxation (9 atoms, 108 k-points, spin-polarised, 8 steps): 21 s on 4 vCPUs (AMD EPYC).", "PBEsol+U single point with band energies, 2 runs (9 atoms, 432 k-points, spin-polarised): 8 s (bands at 60 k-points) and 10 s (bands at 179 k-points) on 16 vCPUs (AMD EPYC).", "PBEsol+U DFPT permittivity and Born charges with their ground state (9 atoms, 240 k-points, 288-point k-mesh for the field's response in a reduced basis, 1,120-point k-mesh for the sum of the electric susceptibility, spin-polarised): 2.9 min on 16 vCPUs (AMD EPYC).", "phono3py and FourPhonon, phonon Boltzmann transport with three-phonon scattering and randomly sampled four-phonon processes, after a fit of force constants to given forces (9 atoms, 1,050 three-phonon q-points): 4.6 min on 16 vCPUs (Intel Xeon).", "Together these used 16 vCPU-hours."]}}